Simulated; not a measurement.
{"formula": "La6PtIn2", "space_group": "P-62m", "property": "magnetic moments under pressure", "method": {"name": "r²SCAN, from cells of slightly less and more volume with the shape and atoms relaxed, at 0 K", "program": "dft", "known_error": "In our tests of r²SCAN on three strongly magnetic metals, the net moment's fall with pressure was within 12% of the measured one in two of them, but three times too small in YFe₂, and in 29 crystals whose d ln m/d ln V was 1 or more, another meta-GGA found no magnetic order in half, and typically differed by a factor of two in the rest."}, "notes": ["The values leave out spin–orbit coupling.", "The remaining notes are on the crystal's structure and ground state.", "r²SCAN can give a metal moments that are too large, or that the real one lacks, and can choose the wrong order."], "caution": "Some of these results are doubtful; see the notes after them.", "structure": {"cell": {"a": 9.185, "c": 3.994}, "sites": [["La", "3f", 0.403, 0, 0], ["La", "3g", 0.7588, 0, 0.5], ["Pt", "1a", 0, 0, 0], ["In", "2d", "1/3", "2/3", 0.5]], "relaxed_in": "r²SCAN", "starting_structure": "a calculated one from the Alexandria database"}, "values": {"log_moment_slope_with_log_volume": 2.67, "hydrostatic_bulk_modulus_GPa": 37.5}, "ground_state": {"method": "r²SCAN", "program": "dft", "energy_above_hull_meV_per_atom": 26, "magnetic_order": "ferrimagnetic", "kind_of_order_is_decided_in_this_method": false}, "notes_on_the_results": {"notes": ["With 2% less and more volume (steps of 0.02 in ln V), and the shape and atoms relaxed, in the same magnetic order, the pressure changes by +0.77 and −0.73 GPa, which is a bulk modulus of 37.5 GPa. Each 1% of volume changes a by 0.31% and c by 0.37%.", "The integral of the spin density's size, which is 0.30 μB per atom, changes by −5.96% when squeezed and by +4.70% when stretched, so d ln m/d ln V is 2.67. The net moment changes by −0.106 and +0.098 μB per formula unit.", "Its elastic constants didn't settle whether the structure is mechanically stable, and these results are for it with its symmetry kept.", "The remaining notes are on the crystal's structure and ground state.", "The magnetic order is undecided, since the lowest states are too close to rank with confidence.", "In its magnetic order, a distortion shifts atoms by up to 0.03 Å, which is averaged out in the structure that is given."]}, "run_times": {"this_property": ["r²SCAN relaxation in a fixed cell, 6 runs (18 atoms, 144 k-points, spin-polarised): from 4.2 min (2 steps) to 13 min (4 steps) on 16 vCPUs (AMD EPYC), summing to 45 min."]}}